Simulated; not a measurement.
{"formula": "Sr3WO6", "space_group": "R-3", "property": "band gap under pressure", "method": {"name": "r²SCAN, from cells of slightly less and more volume with the shape and atoms relaxed, at 0 K", "program": "dft", "known_error": "In our tests of r²SCAN on nine mostly stiff crystals without moments, the gap's dE/d ln V was on average 1.0 eV from the measured one and its dE/dP 7 meV per GPa, though a soft crystal's error per GPa can be many times that."}, "notes": ["The slopes leave out spin–orbit coupling, which can change them.", "The remaining notes are on the crystal's structure and ground state.", "In a wide-gap oxide of Ti, V, Nb, Ta, Mo or W, the gap in r²SCAN is typically 0 to 15% below the measured edge of absorption, by our tests."], "values": {"gap_slope_with_pressure_meV_per_GPa": 17.3, "gap_slope_with_log_volume_eV": -1.78, "least_direct_gap_slope_with_log_volume_eV": -1.78, "hydrostatic_bulk_modulus_GPa": 103}, "structure": {"cell": {"a": 9.828, "c": 11.479}, "sites": [["Sr", "18f", 0.0403, 0.2696, 0.2061], ["W", "3a", 0, 0, 0], ["W", "3b", 0, 0, 0.5], ["O", "18f", 0.0256, 0.1707, 0.9013], ["O", "18f", 0.0259, 0.1764, 0.4071]], "relaxed_in": "r²SCAN", "starting_structure": "a calculated one from the Alexandria database"}, "ground_state": {"method": "r²SCAN", "program": "dft", "energy_above_hull_meV_per_atom": 22, "band_gap_eV": 3.69, "band_gap_with_spin_orbit_eV": 3.63, "magnetic_order": "none"}, "notes_on_the_results": {"notes": ["With 2% less and more volume (steps of 0.02 in ln V), and the shape and atoms relaxed, the pressure changes by +2.16 and −1.96 GPa, which is a bulk modulus of 103 GPa. Each 1% of volume changes a by 0.30% and c by 0.41%.", "The r²SCAN gap changes by +36 meV when squeezed and by −36 meV when stretched, so dE/d ln V is −1.78 eV and dE/dP is 17.3 meV per GPa.", "The gap stays direct, so the least direct gap has nearly the same slope.", "The remaining notes are on the crystal's structure and ground state.", "The crystal lies 22 meV per atom above another structure of this formula, one from the Materials Project in space group P1."]}, "run_times": {"this_property": ["r²SCAN relaxation in a fixed cell, 5 runs (20 atoms, 128 k-points): from 11 s (2 steps) to 16 s (4 steps) on 16 vCPUs (AMD EPYC), summing to 66 s.", "r²SCAN single point with band energies (20 atoms, 32 k-points, bands at 28 k-points): 18 s on 4 vCPUs (AMD EPYC).", "r²SCAN single point with band energies, 2 runs (20 atoms, 32 k-points, bands at 28 k-points): 7 to 10 s each on 16 vCPUs (AMD EPYC).", "Together these used 23 vCPU-minutes."]}}